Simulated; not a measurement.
{"material": "amorphous Mg₀.₈Si₀.₂O₁.₂ on Si", "family": "amorphous insulators on silicon, germanium and other cubic channels", "design": {"channel": "Si", "host": "Mg", "guest": "Si", "share": 0.2, "nitrogen": 0}, "what": "one periodic stack of amorphous Mg₀.₈Si₀.₂O₁.₂ and Si(001), with two interfaces", "formula": "Mg52O94Si101", "method": "A stack is periodic, with two abrupt interfaces on Si(001), and has no native oxide, interlayer, hydrogen or fixed charge. The insulator has just enough extra anions to take the electrons of the faces' cut bonds. The insulator was melted and quenched between the faces by the learned potential PET-MAD, with every mass set to 25 u, under restraints that keep the channel whole, its back bonds free of anions, the anions apart and the film unpolarised. Then r²SCAN relaxed it for up to about eight steps at one k-point, with the channel's inner planes held, and lined up the two sides by the potentials at their atoms. The insulator's edges are medians over 6 cells of the glass alone, which PET-MAD quenched and r²SCAN relaxed. They are from PBE0 with 1/ε∞ of exact exchange, in one snapshot of PET-MAD's zero-point and 300 K vibrations. The channel's edges are HSE06's at r²SCAN's lattice, with the valence edge raised as spin–orbit coupling raises r²SCAN's. The code is our DFT code, but for the channel's lattice and spin–orbit shift and the glass's ε∞, which are VASP's.", "check_against_measurements": {"summary": "This method failed its check, against internal photoemission from one group on 12 channels and photoemission from seven groups on silicon. Between channels, a change in the insulator's conduction edge over the channel's valence edge was 0.68 eV off (root mean square), where 0.5 was allowed and predicting no change gives 0.70. A change of insulator was 0.69 eV off for electrons, against 0.64, and 0.87 for holes, against 0.92. Without silica, both were about twice as far off as predicting no change. Against internal photoemission, the conduction edges of insulators other than silica lay 0.5 eV too low on silicon, on average, and 0.5 eV too high on germanium. Barriers for holes were 0.7 eV too high on average, and Al₂O₃'s and HfO₂'s on silicon 0.9 to 2.3 eV too high. Nine of the alloy channels weren't compared, SiGe among them. The channel's gap, which the barrier for electrons subtracts, is unchecked, as are the density, the permittivity and the bonds.", "properties": {}}, "caveats": ["The potential feels no long-range field, and it sets where the ions near the interface end up, and so the interface's dipole. Melting eight pairs again in r²SCAN moved their mean barriers by up to 0.7 eV, and the standard errors leave that out.", "A stack has a gap if r²SCAN gives it over 0.3 eV at its one k-point. The others are averaged in, and the mean is unsound if they are the majority.", "By our own rule, a cell is partly crystallised if its cations' strongest Bragg peak is over half a perfect crystal's. Glassy ones have 0.15 to 0.4 of it, and some lie between.", "The hybrid's gaps of these glasses can miss those of real films by about 2 eV either way. Silica's is 9.9 eV against a measured 8.9 (Afanas'ev and Stesmans, 2000)."], "against_photoemission": "This very pair wasn't compared. In the check's MgO on Si, the insulator's conduction edge over the channel's valence edge is 0.80 eV below one group's measured value, and the barrier for holes is 0.31 eV above what follows from that group's gap of the insulator. This design may miss by another amount.", "this_stack": {"electron_barrier_ev": 1.364, "hole_barrier_ev": 4.132, "r2scan_gap_at_one_k_point_ev": 1.107}, "mean_of_all_stacks": {"electron_barrier_ev": 1.519, "hole_barrier_ev": 3.977, "percent_with_a_gap": 100.0}, "partly_crystallised": false, "strongest_bragg_peak_of_the_cations": 0.225, "mean_atom_of_the_channel_faces": {"bonds_to_insulator_anions": 2.0, "bonds_to_insulator_cations": 0.125, "bonds_along_the_face": 0.0, "share_with_under_four_bonds": 0.0}, "largest_force_left_ev_angstrom": 0.083, "quench_ps": 13.8, "structure_from_learned_potential": {"lattice_angstrom": [[10.88, 0.0, 0.0], [0.0, 10.88, 0.0], [0.0, 0.0, 32.607]], "sites_fractional": [["Si", 0.0166, 0.0167, 0.4156], ["Si", 0.2273, 0.2181, 0.4195], ["Si", 0.9956, 0.4782, 0.4182], ["Si", 0.2863, 0.772, 0.4173], ["Si", 0.5029, 0.9657, 0.4214], ["Si", 0.7812, 0.2809, 0.4202], ["Si", 0.5218, 0.5216, 0.4226], ["Si", 0.7398, 0.7199, 0.4182], ["Si", 0.1316, 0.3667, 0.3761], ["Si", 0.385, 0.1174, 0.3812], ["Si", 0.1321, 0.8738, 0.3773], ["Si", 0.385, 0.6248, 0.3766], ["Si", 0.6271, 0.3769, 0.3797], ["Si", 0.8776, 0.1314, 0.3757], ["Si", 0.6332, 0.8647, 0.3754], ["Si", 0.8845, 0.6195, 0.3768], ["Si", 0.0015, 0.2526, 0.3329], ["Si", 0.2555, 0.0016, 0.3353], ["Si", 0.0035, 0.7511, 0.3351], ["Si", 0.2529, 0.5004, 0.3354], ["Si", 0.5015, 0.249, 0.3371], ["Si", 0.7519, 0.0015, 0.3349], ["Si", 0.503, 0.749, 0.3329], ["Si", 0.7503, 0.5, 0.335], ["Si", 0.125, 0.125, 0.2919], ["Si", 0.375, 0.375, 0.2919], ["Si", 0.125, 0.625, 0.2919], ["Si", 0.375, 0.875, 0.2919], ["Si", 0.625, 0.125, 0.2919], ["Si", 0.875, 0.375, 0.2919], ["Si", 0.625, 0.625, 0.2919], ["Si", 0.875, 0.875, 0.2919], ["Si", 0.0, 0.0, 0.2502], ["Si", 0.25, 0.25, 0.2502], ["Si", 0.0, 0.5, 0.2502], ["Si", 0.25, 0.75, 0.2502], ["Si", 0.5, 0.0, 0.2502], ["Si", 0.75, 0.25, 0.2502], ["Si", 0.5, 0.5, 0.2502], ["Si", 0.75, 0.75, 0.2502], ["Si", 0.125, 0.375, 0.2085], ["Si", 0.375, 0.125, 0.2085], ["Si", 0.125, 0.875, 0.2085], ["Si", 0.375, 0.625, 0.2085], ["Si", 0.625, 0.375, 0.2085], ["Si", 0.875, 0.125, 0.2085], ["Si", 0.625, 0.875, 0.2085], ["Si", 0.875, 0.625, 0.2085], ["Si", 0.0, 0.25, 0.1668], ["Si", 0.25, 0.0, 0.1668], ["Si", 0.0, 0.75, 0.1668], ["Si", 0.25, 0.5, 0.1668], ["Si", 0.5, 0.25, 0.1668], ["Si", 0.75, 0.0, 0.1668], ["Si", 0.5, 0.75, 0.1668], ["Si", 0.75, 0.5, 0.1668], ["Si", 0.125, 0.125, 0.1251], ["Si", 0.375, 0.375, 0.1251], ["Si", 0.125, 0.625, 0.1251], ["Si", 0.375, 0.875, 0.1251], ["Si", 0.625, 0.125, 0.1251], ["Si", 0.875, 0.375, 0.1251], ["Si", 0.625, 0.625, 0.1251], ["Si", 0.875, 0.875, 0.1251], ["Si", 0.9945, 0.0019, 0.0844], ["Si", 0.2538, 0.2478, 0.0827], ["Si", 0.9966, 0.4989, 0.0819], ["Si", 0.249, 0.7541, 0.0838], ["Si", 0.5017, 0.9976, 0.0814], ["Si", 0.7513, 0.2518, 0.0836], ["Si", 0.4989, 0.5005, 0.0838], ["Si", 0.7519, 0.7505, 0.0815], ["Si", 0.1272, 0.3726, 0.0418], ["Si", 0.3758, 0.1218, 0.0388], ["Si", 0.1169, 0.878, 0.0436], ["Si", 0.38, 0.6335, 0.0431], ["Si", 0.6253, 0.3758, 0.0426], ["Si", 0.8759, 0.1279, 0.0416], ["Si", 0.6336, 0.879, 0.0378], ["Si", 0.8685, 0.6202, 0.0376], ["Si", 0.0208, 0.2302, 0.0001], ["Si", 0.2205, 0.0155, 0.001], ["Si", 0.0178, 0.733, 0.001], ["Si", 0.2373, 0.5222, 0.0054], ["Si", 0.5238, 0.2349, 0.0002], ["Si", 0.7413, 0.0275, 0.9952], ["Si", 0.5206, 0.7358, 0.9989], ["Si", 0.7175, 0.5139, 0.996], ["Mg", 0.0207, 0.148, 0.6547], ["O", 0.4871, 0.2917, 0.9559], ["O", 0.0756, 0.6211, 0.6938], ["O", 0.7956, 0.9999, 0.7087], ["Mg", 0.2547, 0.5948, 0.6866], ["O", 0.5949, 0.9838, 0.4612], ["O", 0.6388, 0.6148, 0.4344], ["O", 0.7931, 0.958, 0.5211], ["Mg", 0.4138, 0.3822, 0.8314], ["Si", 0.1486, 0.6243, 0.4881], ["O", 0.7678, 0.7766, 0.8944], ["O", 0.59, 0.2823, 0.8792], ["O", 0.7846, 0.7615, 0.465], ["O", 0.2421, 0.9275, 0.6243], ["O", 0.2199, 0.8341, 0.8188], ["Mg", 0.4735, 0.8198, 0.6968], ["Mg", 0.1741, 0.4524, 0.7735], ["Mg", 0.1304, 0.6209, 0.9329], ["Mg", 0.01, 0.3296, 0.716], ["Mg", 0.6912, 0.6173, 0.6698], ["O", 0.429, 0.8148, 0.5992], ["Mg", 0.1849, 0.0694, 0.9126], ["Mg", 0.3356, 0.843, 0.9199], ["O", 0.6634, 0.1338, 0.6389], ["O", 0.9537, 0.2688, 0.9581], ["Si", 0.7547, 0.6508, 0.8678], ["Mg", 0.7537, 0.3679, 0.6746], ["O", 0.2747, 0.4969, 0.9589], ["Mg", 0.8322, 0.0472, 0.5717], ["O", 0.5972, 0.4646, 0.6776], ["O", 0.6804, 0.2073, 0.7262], ["Mg", 0.4271, 0.9908, 0.6138], ["O", 0.2662, 0.278, 0.4612], ["O", 0.4338, 0.5779, 0.8134], ["Si", 0.8196, 0.7515, 0.5982], ["Mg", 0.9261, 0.7636, 0.8027], ["Mg", 0.8074, 0.4746, 0.575], ["O", 0.705, 0.4631, 0.5257], ["Mg", 0.9277, 0.8575, 0.9099], ["Mg", 0.9216, 0.8381, 0.4986], ["O", 0.0605, 0.3625, 0.6561], ["O", 0.3386, 0.5423, 0.7399], ["O", 0.8516, 0.5299, 0.688], ["Mg", 0.3313, 0.2198, 0.7523], ["Si", 0.4361, 0.6269, 0.7662], ["Mg", 0.4269, 0.6322, 0.8705], ["O", 0.6187, 0.586, 0.8744], ["O", 0.1922, 0.235, 0.8863], ["O", 0.8299, 0.2687, 0.8882], ["O", 0.5922, 0.7043, 0.5243], ["O", 0.989, 0.4837, 0.5835], ["O", 0.4684, 0.8103, 0.8727], ["Si", 0.1617, 0.7226, 0.8451], ["O", 0.7812, 0.8946, 0.6089], ["O", 0.8865, 0.3829, 0.4338], ["Mg", 0.7012, 0.721, 0.7519], ["Mg", 0.4898, 0.4124, 0.7245], ["Mg", 0.9192, 0.1855, 0.813], ["O", 0.938, 0.9685, 0.4547], ["O", 0.2517, 0.3299, 0.8143], ["O", 0.4268, 0.7717, 0.7549], ["Mg", 0.2457, 0.3145, 0.6732], ["O", 0.3221, 0.9934, 0.8829], ["Mg", 0.6309, 0.2324, 0.7833], ["O", 0.9426, 0.7065, 0.6217], ["Mg", 0.0379, 0.6624, 0.5693], ["Si", 0.1475, 0.2524, 0.8389], ["O", 0.4649, 0.9966, 0.8144], ["O", 0.5801, 0.5832, 0.7551], ["Mg", 0.5301, 0.5267, 0.5237], ["O", 0.4149, 0.2665, 0.6983], ["O", 0.0514, 0.014, 0.698], ["O", 0.1259, 0.1271, 0.9842], ["O", 0.5628, 0.0088, 0.8932], ["O", 0.735, 0.3591, 0.6146], ["Mg", 0.9414, 0.8974, 0.7243], ["O", 0.8749, 0.231, 0.6824], ["Si", 0.7202, 0.2753, 0.8546], ["Mg", 0.0127, 0.4956, 0.8516], ["O", 0.4815, 0.7939, 0.9548], ["Mg", 0.6903, 0.9394, 0.6621], ["O", 0.6515, 0.7741, 0.696], ["O", 0.0042, 0.7571, 0.952], ["O", 0.1222, 0.1141, 0.4303], ["O", 0.9207, 0.1773, 0.754], ["O", 0.6135, 0.6212, 0.9873], ["O", 0.1777, 0.304, 0.7339], ["O", 0.2078, 0.6851, 0.5986], ["Mg", 0.5614, 0.16, 0.9214], ["Si", 0.656, 0.2368, 0.6033], ["O", 0.3627, 0.1094, 0.5734], ["O", 0.3284, 0.7488, 0.6688], ["O", 0.0728, 0.4734, 0.9073], ["O", 0.7433, 0.156, 0.8247], ["Si", 0.955, 0.5889, 0.7211], ["O", 0.4677, 0.4859, 0.4676], ["Mg", 0.9031, 0.1316, 0.9203], ["Mg", 0.7464, 0.6277, 0.5047], ["Mg", 0.0011, 0.5366, 0.6431], ["O", 0.3994, 0.4576, 0.886], ["Mg", 0.5464, 0.6964, 0.5814], ["O", 0.4771, 0.3168, 0.7784], ["O", 0.2751, 0.0403, 0.7435], ["O", 0.6267, 0.1268, 0.9819], ["Mg", 0.5405, 0.1505, 0.6855], ["O", 0.8498, 0.7134, 0.5499], ["O", 0.0571, 0.5382, 0.4596], ["Mg", 0.3404, 0.9151, 0.7818], ["O", 0.8079, 0.9957, 0.9515], ["O", 0.7044, 0.6586, 0.6112], ["Mg", 0.2273, 0.0127, 0.6835], ["O", 0.4643, 0.5385, 0.5801], ["O", 0.2386, 0.7024, 0.8892], ["O", 0.7566, 0.6852, 0.8162], ["O", 0.0164, 0.0135, 0.8934], ["O", 0.3077, 0.4717, 0.6475], ["Mg", 0.8972, 0.4124, 0.9215], ["O", 0.238, 0.7005, 0.4578], ["O", 0.2055, 0.1567, 0.6482], ["Si", 0.8175, 0.1445, 0.7188], ["O", 0.7019, 0.1833, 0.5599], ["O", 0.7083, 0.3793, 0.8185], ["O", 0.2295, 0.5379, 0.519], ["Mg", 0.5591, 0.4297, 0.9159], ["Si", 0.3939, 0.2547, 0.5675], ["Mg", 0.7753, 0.0474, 0.4691], ["O", 0.983, 0.9252, 0.783], ["O", 0.3904, 0.8702, 0.4345], ["O", 0.9935, 0.4814, 0.7527], ["O", 0.8594, 0.5499, 0.8754], ["O", 0.0637, 0.7225, 0.5127], ["Mg", 0.1878, 0.0805, 0.5949], ["O", 0.0193, 0.328, 0.8318], ["Mg", 0.6291, 0.5347, 0.8126], ["O", 0.4995, 0.9798, 0.6698], ["Mg", 0.6462, 0.8597, 0.502], ["Mg", 0.284, 0.521, 0.5832], ["O", 0.129, 0.6285, 0.9968], ["O", 0.2498, 0.9511, 0.9578], ["O", 0.1346, 0.595, 0.8199], ["Mg", 0.0766, 0.9534, 0.836], ["O", 0.2643, 0.3304, 0.5738], ["O", 0.0071, 0.1384, 0.5925], ["Mg", 0.2437, 0.3977, 0.9108], ["Mg", 0.6505, 0.291, 0.5122], ["Mg", 0.0741, 0.3245, 0.5956], ["O", 0.4636, 0.3093, 0.5269], ["O", 0.738, 0.4518, 0.9515], ["Si", 0.4539, 0.9607, 0.8614], ["Mg", 0.6098, 0.8429, 0.9122], ["O", 0.108, 0.1223, 0.8162], ["O", 0.8911, 0.7135, 0.7422], ["Si", 0.2949, 0.786, 0.621], ["O", 0.0211, 0.7768, 0.8562], ["Mg", 0.4794, 0.4442, 0.6323], ["Mg", 0.0928, 0.0747, 0.7552], ["O", 0.5053, 0.2794, 0.6038], ["O", 0.7328, 0.2211, 0.4636], ["Mg", 0.3272, 0.3984, 0.4939]]}, "structure_after_r2scan": {"lattice_angstrom": [[10.88, 0.0, 0.0], [0.0, 10.88, 0.0], [0.0, 0.0, 32.607]], "sites_fractional": [["Si", 0.014, 0.0162, 0.4145], ["Si", 0.2244, 0.217, 0.4177], ["Si", 0.9921, 0.4778, 0.4164], ["Si", 0.2823, 0.7723, 0.4159], ["Si", 0.499, 0.9653, 0.4191], ["Si", 0.7778, 0.2812, 0.4193], ["Si", 0.5182, 0.5213, 0.4208], ["Si", 0.7354, 0.7199, 0.4167], ["Si", 0.1292, 0.3661, 0.3753], ["Si", 0.3835, 0.1178, 0.3805], ["Si", 0.1292, 0.8736, 0.3765], ["Si", 0.3808, 0.6245, 0.3759], ["Si", 0.6245, 0.3764, 0.379], ["Si", 0.8748, 0.1309, 0.3753], ["Si", 0.6307, 0.8645, 0.3743], ["Si", 0.8823, 0.6207, 0.3761], ["Si", 0.9998, 0.2517, 0.3325], ["Si", 0.2545, 0.0011, 0.3349], ["Si", 0.0026, 0.7505, 0.3344], ["Si", 0.2508, 0.4992, 0.3347], ["Si", 0.5004, 0.2483, 0.3363], ["Si", 0.7508, 0.0007, 0.3343], ["Si", 0.5009, 0.7474, 0.3323], ["Si", 0.7491, 0.4996, 0.3346], ["Si", 0.125, 0.125, 0.2919], ["Si", 0.375, 0.375, 0.2919], ["Si", 0.125, 0.625, 0.2919], ["Si", 0.375, 0.875, 0.2919], ["Si", 0.625, 0.125, 0.2919], ["Si", 0.875, 0.375, 0.2919], ["Si", 0.625, 0.625, 0.2919], ["Si", 0.875, 0.875, 0.2919], ["Si", 0.0, 0.0, 0.2502], ["Si", 0.25, 0.25, 0.2502], ["Si", 0.0, 0.5, 0.2502], ["Si", 0.25, 0.75, 0.2502], ["Si", 0.5, 0.0, 0.2502], ["Si", 0.75, 0.25, 0.2502], ["Si", 0.5, 0.5, 0.2502], ["Si", 0.75, 0.75, 0.2502], ["Si", 0.125, 0.375, 0.2085], ["Si", 0.375, 0.125, 0.2085], ["Si", 0.125, 0.875, 0.2085], ["Si", 0.375, 0.625, 0.2085], ["Si", 0.625, 0.375, 0.2085], ["Si", 0.875, 0.125, 0.2085], ["Si", 0.625, 0.875, 0.2085], ["Si", 0.875, 0.625, 0.2085], ["Si", 0.0, 0.25, 0.1668], ["Si", 0.25, 0.0, 0.1668], ["Si", 0.0, 0.75, 0.1668], ["Si", 0.25, 0.5, 0.1668], ["Si", 0.5, 0.25, 0.1668], ["Si", 0.75, 0.0, 0.1668], ["Si", 0.5, 0.75, 0.1668], ["Si", 0.75, 0.5, 0.1668], ["Si", 0.125, 0.125, 0.1251], ["Si", 0.375, 0.375, 0.1251], ["Si", 0.125, 0.625, 0.1251], ["Si", 0.375, 0.875, 0.1251], ["Si", 0.625, 0.125, 0.1251], ["Si", 0.875, 0.375, 0.1251], ["Si", 0.625, 0.625, 0.1251], ["Si", 0.875, 0.875, 0.1251], ["Si", 0.9935, 0.0026, 0.0843], ["Si", 0.2506, 0.2503, 0.0828], ["Si", 0.9955, 0.5003, 0.0817], ["Si", 0.2476, 0.7551, 0.0837], ["Si", 0.5003, 0.9987, 0.0813], ["Si", 0.7499, 0.2528, 0.0836], ["Si", 0.4969, 0.5026, 0.084], ["Si", 0.7496, 0.7521, 0.0811], ["Si", 0.1249, 0.3746, 0.0407], ["Si", 0.3722, 0.1239, 0.0395], ["Si", 0.116, 0.8794, 0.0429], ["Si", 0.3774, 0.6341, 0.0427], ["Si", 0.6227, 0.378, 0.043], ["Si", 0.8732, 0.1281, 0.0412], ["Si", 0.6294, 0.8796, 0.0366], ["Si", 0.8661, 0.6212, 0.0373], ["Si", 0.0169, 0.2311, 0.9998], ["Si", 0.2189, 0.0188, 0.0007], ["Si", 0.0156, 0.7342, 0.0009], ["Si", 0.2359, 0.5245, 0.0041], ["Si", 0.5168, 0.2397, 0.0013], ["Si", 0.7351, 0.0317, 0.9949], ["Si", 0.5158, 0.735, 0.9976], ["Si", 0.7131, 0.5151, 0.9962], ["Mg", 0.0063, 0.1529, 0.6532], ["O", 0.4749, 0.2953, 0.957], ["O", 0.0609, 0.6187, 0.6935], ["O", 0.7815, 0.9994, 0.7083], ["Mg", 0.2424, 0.5958, 0.6866], ["O", 0.59, 0.9852, 0.459], ["O", 0.6343, 0.6151, 0.4324], ["O", 0.7858, 0.9616, 0.5191], ["Mg", 0.3981, 0.4014, 0.8255], ["Si", 0.1422, 0.6262, 0.4865], ["O", 0.7554, 0.784, 0.8955], ["O", 0.6071, 0.2873, 0.886], ["O", 0.7781, 0.7621, 0.4636], ["O", 0.2276, 0.9298, 0.6225], ["O", 0.2112, 0.8262, 0.8148], ["Mg", 0.4584, 0.8226, 0.694], ["Mg", 0.1268, 0.4353, 0.7787], ["Mg", 0.124, 0.6228, 0.932], ["Mg", 0.9922, 0.3325, 0.7135], ["Mg", 0.6762, 0.6184, 0.6676], ["O", 0.4168, 0.8169, 0.5989], ["Mg", 0.173, 0.071, 0.9133], ["Mg", 0.3242, 0.8424, 0.9189], ["O", 0.6476, 0.1364, 0.6391], ["O", 0.9472, 0.2686, 0.9578], ["Si", 0.7464, 0.6565, 0.8695], ["Mg", 0.7392, 0.3692, 0.673], ["O", 0.2746, 0.5016, 0.9573], ["Mg", 0.8211, 0.0506, 0.5699], ["O", 0.583, 0.4656, 0.6757], ["O", 0.6653, 0.2054, 0.7268], ["Mg", 0.41, 0.994, 0.613], ["O", 0.2606, 0.2782, 0.4595], ["O", 0.4273, 0.5872, 0.8109], ["Si", 0.8085, 0.7546, 0.5967], ["Mg", 0.916, 0.7662, 0.8019], ["Mg", 0.7894, 0.481, 0.5758], ["O", 0.6942, 0.4652, 0.5247], ["Mg", 0.9149, 0.8628, 0.9119], ["Mg", 0.9132, 0.8391, 0.4975], ["O", 0.0433, 0.3615, 0.6539], ["O", 0.3489, 0.5532, 0.7343], ["O", 0.8364, 0.5338, 0.6847], ["Mg", 0.3145, 0.2288, 0.7528], ["Si", 0.4366, 0.6359, 0.7636], ["Mg", 0.4203, 0.6359, 0.869], ["O", 0.6096, 0.5918, 0.8746], ["O", 0.182, 0.2373, 0.8854], ["O", 0.8494, 0.2759, 0.8814], ["O", 0.5828, 0.7073, 0.5229], ["O", 0.9736, 0.4877, 0.5821], ["O", 0.456, 0.8156, 0.871], ["Si", 0.1531, 0.7193, 0.843], ["O", 0.7644, 0.8959, 0.6071], ["O", 0.8833, 0.3831, 0.4324], ["Mg", 0.6888, 0.7369, 0.7473], ["Mg", 0.4764, 0.4163, 0.7226], ["Mg", 0.9106, 0.1958, 0.8139], ["O", 0.9354, 0.9687, 0.4537], ["O", 0.2524, 0.3116, 0.8105], ["O", 0.4264, 0.7819, 0.7532], ["Mg", 0.23, 0.318, 0.6721], ["O", 0.2923, 0.9853, 0.8785], ["Mg", 0.6214, 0.2404, 0.7841], ["O", 0.9321, 0.7122, 0.6203], ["Mg", 0.0258, 0.6648, 0.5678], ["Si", 0.144, 0.2496, 0.8375], ["O", 0.447, 0.0062, 0.8139], ["O", 0.5825, 0.5953, 0.7547], ["Mg", 0.5199, 0.5293, 0.5226], ["O", 0.3972, 0.2704, 0.6979], ["O", 0.0369, 0.019, 0.6968], ["O", 0.1229, 0.1293, 0.9831], ["O", 0.5315, 0.0168, 0.8946], ["O", 0.72, 0.3588, 0.6132], ["Mg", 0.9305, 0.8985, 0.7224], ["O", 0.8588, 0.2315, 0.6825], ["Si", 0.7214, 0.2817, 0.8551], ["Mg", 0.9999, 0.4974, 0.854], ["O", 0.4717, 0.7898, 0.9534], ["Mg", 0.6746, 0.945, 0.6604], ["O", 0.6363, 0.7786, 0.691], ["O", 0.9984, 0.7605, 0.952], ["O", 0.1208, 0.112, 0.4289], ["O", 0.905, 0.1768, 0.7546], ["O", 0.6091, 0.6211, 0.9853], ["O", 0.1585, 0.3126, 0.7329], ["O", 0.1953, 0.6881, 0.5964], ["Mg", 0.5533, 0.1642, 0.9234], ["Si", 0.6399, 0.2367, 0.6027], ["O", 0.3486, 0.1102, 0.5713], ["O", 0.3112, 0.7511, 0.6676], ["O", 0.0669, 0.4727, 0.9081], ["O", 0.7328, 0.1609, 0.8252], ["Si", 0.9362, 0.5906, 0.7192], ["O", 0.463, 0.4855, 0.4657], ["Mg", 0.8974, 0.136, 0.9191], ["Mg", 0.7373, 0.6297, 0.504], ["Mg", 0.9897, 0.5387, 0.6417], ["O", 0.3934, 0.4569, 0.8826], ["Mg", 0.5347, 0.6995, 0.58], ["O", 0.4723, 0.329, 0.7765], ["O", 0.2586, 0.0457, 0.7431], ["O", 0.6207, 0.1324, 0.9826], ["Mg", 0.523, 0.1533, 0.6861], ["O", 0.8403, 0.7207, 0.5482], ["O", 0.054, 0.5389, 0.4574], ["Mg", 0.3292, 0.9191, 0.78], ["O", 0.796, 0.0032, 0.9497], ["O", 0.6968, 0.6547, 0.6082], ["Mg", 0.213, 0.0191, 0.6831], ["O", 0.4528, 0.5412, 0.5789], ["O", 0.2304, 0.7006, 0.8871], ["O", 0.7536, 0.689, 0.8183], ["O", 0.0069, 0.0135, 0.8937], ["O", 0.2901, 0.4751, 0.6454], ["Mg", 0.8927, 0.4151, 0.9233], ["O", 0.2324, 0.7039, 0.4568], ["O", 0.1916, 0.1596, 0.6466], ["Si", 0.8024, 0.1442, 0.7192], ["O", 0.6848, 0.1823, 0.5592], ["O", 0.7014, 0.3853, 0.8193], ["O", 0.2232, 0.5395, 0.5171], ["Mg", 0.5516, 0.4356, 0.9161], ["Si", 0.3803, 0.2556, 0.5661], ["Mg", 0.7706, 0.0487, 0.4669], ["O", 0.9772, 0.9233, 0.781], ["O", 0.3867, 0.8706, 0.4326], ["O", 0.9638, 0.4809, 0.7511], ["O", 0.8503, 0.5556, 0.8788], ["O", 0.0546, 0.7221, 0.5109], ["Mg", 0.173, 0.0829, 0.5935], ["O", 0.0283, 0.3419, 0.8251], ["Mg", 0.6278, 0.5439, 0.8117], ["O", 0.4808, 0.9846, 0.669], ["Mg", 0.6393, 0.8623, 0.5007], ["Mg", 0.2722, 0.5237, 0.5818], ["O", 0.1269, 0.6303, 0.9951], ["O", 0.2515, 0.9579, 0.957], ["O", 0.123, 0.5885, 0.8198], ["Mg", 0.0725, 0.9513, 0.8365], ["O", 0.2517, 0.3321, 0.5722], ["O", 0.9923, 0.1396, 0.5906], ["Mg", 0.2399, 0.3989, 0.9103], ["Mg", 0.6396, 0.2922, 0.5112], ["Mg", 0.0584, 0.3268, 0.5935], ["O", 0.4519, 0.3103, 0.5259], ["O", 0.7343, 0.4507, 0.9521], ["Si", 0.4314, 0.9649, 0.8603], ["Mg", 0.5952, 0.8516, 0.9109], ["O", 0.0902, 0.1228, 0.817], ["O", 0.8748, 0.7171, 0.7398], ["Si", 0.2806, 0.7884, 0.6198], ["O", 0.0144, 0.776, 0.8548], ["Mg", 0.4625, 0.446, 0.6312], ["Mg", 0.076, 0.0718, 0.7553], ["O", 0.4898, 0.2804, 0.6029], ["O", 0.7281, 0.2235, 0.4629], ["Mg", 0.3201, 0.4001, 0.4919]]}, "definitions": "The barrier for holes is the channel's valence edge less the insulator's, and that for electrons is the insulator's conduction edge less the channel's. By our own rule, the glass's valence edge passes over one filled level for every 20 anions, which in oxides usually puts it 0.2 to 0.7 eV under the highest, and with nitrogen can put it further. Its conduction edge passes over up to as many empty levels that are spread over fewer than ten atoms.", "run_times": ["r²SCAN and HSE06 on the channel's crystal in our DFT code (8 atoms): 26 s on 16 vCPUs (Intel Xeon).", "melt, quench and vibrations of the glass with PET-MAD, 6 runs (132 atoms): 2,830 to 3,625 s each on 4 vCPUs (AMD EPYC).", "r²SCAN relaxation of the glass in our DFT code, 6 runs (132 atoms): 139 to 285 s each on 16 vCPUs (AMD EPYC, Intel Xeon).", "levels of the glass in our DFT code, once with HSE06 and twice with dielectric-dependent PBE0, 6 runs (132 atoms): 309 to 537 s each on 16 vCPUs (AMD EPYC, Intel Xeon).", "melt and quench of the insulator on the channel with PET-MAD, 9 runs (247 atoms): 826 to 21,298 s each on 16 vCPUs (AMD EPYC, Intel Xeon).", "r²SCAN relaxation of the stack in our DFT code, 9 runs (247 atoms): 110 to 315 s each on 16 vCPUs (AMD EPYC, Intel Xeon).", "melt and quench of the insulator on the channel with PET-MAD, with no result as it passed its time limit: 21,604 s on 16 vCPUs (AMD EPYC)."]}